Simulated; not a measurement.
{"formula": "AlN", "space_group": "P6_3mc", "property": "the elastic constants, and the bulk, shear and Young's moduli, in a hybrid", "method": {"name": "small strains in a hybrid, starting from the crystal as relaxed in B3LYP", "program": "dft", "run_in": "B3LYP", "as_run": ["The DFT code strained the relaxed crystal in B3LYP. Its stresses are corrected for a coarse k-mesh by runs of r²SCAN."], "in_general": "The crystal is strained slightly along each independent direction, in the hybrid that relaxed it and its own magnetic order. Each cell's atoms are relaxed on a coarse k-mesh, and r²SCAN's change of stress on a fine one corrects for that, except in a magnetic or correlated insulator, or where a strain nearly closes r²SCAN's gap. The moduli are Hill's means at 0 K. The DFT code relaxes the crystal and each strained cell's atoms, and gives the stresses. Our own scripts combine them and fit the constants."}, "notes": ["The DFT code strained the relaxed crystal in B3LYP. Its stresses are corrected for a coarse k-mesh by runs of r²SCAN."], "structure": {"cell": {"a": 3.116, "c": 5.001}, "sites": [["Al", "2b", "1/3", "2/3", 0], ["N", "2b", "1/3", "2/3", 0.3812]], "relaxed_in": "B3LYP", "starting_structure": "a measured one from the Crystallography Open Database"}, "values": {"bulk_modulus_in_GPa": 204, "shear_modulus_in_GPa": 137, "Young's_modulus_in_GPa": 336}, "notes_on_the_results": {"notes": ["Elastic constants in GPa (atoms relaxed under strains of about 1%, x along a and y in the plane of a and b): C₁₁ = 408, C₁₂ = 128, C₁₃ = 94.5, C₃₃ = 390, C₄₄ = 126.", "A polycrystal, by Hill's mean: bulk modulus 204 GPa, shear modulus 137 GPa, Young's modulus 336 GPa, Poisson's ratio 0.23.", "Held at the hybrid's lattice and not its own, and with its atoms relaxed, r²SCAN gives a bulk modulus of 202 GPa and a shear modulus of 132 GPa."]}, "run_times": {"this_calculation": ["r²SCAN relaxation in a fixed cell for the elastic constants, 5 runs (4 atoms, 486 k-points): from 6 s (3 steps) to 13 s (4 steps) on 4 vCPUs (AMD EPYC), summing to 46 s.", "B3LYP relaxation in a fixed cell for the elastic constants, 4 runs (4 atoms, 75 k-points, 3 steps): 5 to 15 s each on 16 vCPUs, summing to 35 s.", "r²SCAN single point for the elastic constants, 8 runs (4 atoms): from 1 s (75 k-points) to 2 s (486 k-points) on 4 vCPUs (AMD EPYC), summing to 10 s.", "Together these used 13 vCPU-minutes."]}}